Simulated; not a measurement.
{"formula": "Ba2Nb5O9", "space_group": "P4/mmm", "property": "plasma frequency and Fermi velocity", "method": {"name": "r²SCAN", "program": "The DFT code and BoltzTraP2 26.3.1", "known_error": "In our tests on 28 metals, its plasma frequencies missed the measured ones by 13% in the median and were mostly too high, most of all in the magnets Fe and FeSn, at 1.7 and 2.6 times the measured."}, "notes": ["BoltzTraP2 interpolated the bands from 105 irreducible k-points. The sums over the Fermi surface are at 300 K, without spin–orbit coupling. The plasma frequency is Drude's, unscreened. All electrons are taken to have one mean free path λ, which isn't calculated. Correlations that make electrons heavier are left out."], "structure": {"cell": {"a": 4.179, "c": 12.246}, "sites": [["Ba", "2g", 0, 0, 0.1682], ["Nb", "1c", 0.5, 0.5, 0], ["Nb", "2e", 0, 0.5, 0.5], ["Nb", "2h", 0.5, 0.5, 0.337], ["O", "1b", 0, 0, 0.5], ["O", "2f", 0, 0.5, 0], ["O", "2h", 0.5, 0.5, 0.1607], ["O", "4i", 0, 0.5, 0.3273]], "relaxed_in": "r²SCAN", "starting_structure": "a measured one from the Crystallography Open Database"}, "values": {"plasma_frequency_eV": 3.05, "rms_fermi_velocity_1e5_m_per_s": 5.75, "resistivity_times_mean_free_path_1e-16_ohm_m2": 30.5, "lowest_plasma_frequency_eV": 1.18, "highest_plasma_frequency_eV": 3.65, "resistivity_times_mean_free_path_along_best_axis_1e-16_ohm_m2": 21.6, "resistivity_times_mean_free_path_along_worst_axis_1e-16_ohm_m2": 178}, "ground_state": {"method": "r²SCAN", "program": "dft", "energy_above_hull_meV_per_atom": 0, "magnetic_order": "none"}, "notes_on_the_results": {"notes": ["The plasma frequency is 3.65 eV in the ab plane and 1.18 along c, with a root mean square of 3.05.", "The resistivity times λ is 21.6 × 10⁻¹⁶ Ω m² in the ab plane and 178 along c, with a harmonic mean of 30.5."]}, "run_times": {"this_property": ["r²SCAN single point with band energies, 3 runs (16 atoms, 196 k-points): from 9 s (bands at 50 k-points) to 22 s (bands at 320 k-points) on 16 vCPUs (AMD EPYC), summing to 46 s.", "BoltzTraP2, band interpolation and Boltzmann transport, 2 runs (16 atoms, 5 bands): 3 s (50 irreducible k-points) and 3 s (105 irreducible k-points) on 4 vCPUs (AMD EPYC).", "Together these used 13 vCPU-minutes."]}}